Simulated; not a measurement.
{"formula": "C16H12CoN2O4", "space_group": "Cc", "property": "refractive index and optical absorption", "method": {"name": "r²SCAN+rVV10 by independent particles, moved to HSE06's gap, without excitons, local fields, phonons or spin–orbit coupling", "program": "dft", "known_error": "We have no test on magnets, and in our tests on 54 other crystals with direct gaps over 1.2 eV, it missed the refractive index measured below the gap by 3% on average."}, "notes": ["The onsets share the error of HSE06's gap. In our tests on 44 magnetic insulators of 3d metals, HSE06 missed the measured gap, mostly an edge of absorption, by 0.7 eV on average, and was usually too wide.", "The remaining notes are on the crystal's structure and ground state.", "Without a U, the gap in r²SCAN+rVV10 of a compound with moments on an open d shell can be several times too narrow.", "r²SCAN+rVV10 can choose the wrong magnetic order, or give one to a crystal that really has none."], "caution": "Some of these results are doubtful; see the notes after them.", "structure": {"cell": {"a": 9.818, "b": 22.293, "c": 8.709, "beta": 129.34}, "sites": [["N", "4a", 0.0053, 0.0535, -0.0133], ["N", "4a", 0.1777, 0.3644, 0.2995], ["H", "4a", 0.0232, 0.473, 0.219], ["H", "4a", 0.1038, 0.2874, 0.8015], ["H", "4a", 0.0841, 0.3009, 0.0786], ["H", "4a", 0.1145, 0.088, 0.6558], ["H", "4a", 0.119, 0.1315, 0.148], ["H", "4a", 0.1585, 0.3579, 0.6715], ["H", "4a", 0.2547, 0.4232, 0.5258], ["H", "4a", 0.3322, 0.0797, 0.4698], ["H", "4a", 0.3373, 0.0918, 0.0136], ["H", "4a", 0.4081, 0.4717, 0.8477], ["H", "4a", 0.4528, 0.2966, 0.9469], ["H", "4a", 0.4808, 0.2688, 0.703], ["Co", "4a", 0.3198, 0.4027, 0.2336], ["C", "4a", 0.0156, 0.244, 0.5337], ["C", "4a", 0.0436, 0.2484, 0.7054], ["C", "4a", 0.041, 0.2732, 0.2805], ["C", "4a", 0.0651, 0.2874, 0.453], ["C", "4a", 0.0955, 0.4429, 0.882], ["C", "4a", 0.0985, 0.3121, 0.2091], ["C", "4a", 0.1223, 0.0394, 0.6609], ["C", "4a", 0.1232, 0.0829, 0.1592], ["C", "4a", 0.1412, 0.3433, 0.5413], ["C", "4a", 0.1955, 0.3797, 0.4613], ["C", "4a", 0.244, -0.0095, 0.3409], ["C", "4a", 0.2416, 0.0534, 0.3365], ["C", "4a", 0.361, 0.0438, 0.0228], ["C", "4a", 0.4887, 0.3003, 0.2716], ["C", "4a", 0.4912, 0.0203, 0.2004], ["C", "4a", 0.5059, 0.5067, 0.4894], ["O", "4a", 0.0672, 0.3884, 0.8803], ["O", "4a", 0.2174, 0.4705, 0.045], ["O", "4a", 0.422, 0.3475, 0.1603], ["O", "4a", 0.5057, 0.2944, 0.4248]], "relaxed_in": "r²SCAN+rVV10", "starting_structure": "a measured one from the Crystallography Open Database"}, "values": {"refractive_index_at_long_wavelengths": 1.78, "electronic_permittivity": 3.18, "refractive_index_at_589_nm": 1.85, "refractive_index_at_589_nm_by_polarisation": {"at 11° from a": 1.68, "along b": 1.82, "at 28° from c": 2.05}, "birefringence_at_long_wavelengths": 0.317, "birefringence_at_589_nm": 0.368, "abbe_number": 12, "onset_of_direct_absorption_at_1_per_μm_eV": 3.02, "onset_above_band_gap_eV": 0.06, "onset_of_direct_absorption_at_10_per_μm_eV": 3.46, "direct_absorption_at_589_nm_per_μm": 0, "efficiency_of_an_ideal_solar_cell_0.5_μm_thick_by_direct_absorption_percent": 4.2}, "ground_state": {"method": "r²SCAN+rVV10", "program": "dft", "energy_above_hull_meV_per_atom": 224, "magnetic_order": "ferromagnetic", "kind_of_order_is_decided_in_this_method": false}, "notes_on_the_results": {"notes": ["Every transition is moved up by 1.72 eV, which makes the least direct gap 2.99 eV, as in HSE06. The band gap in HSE06 is 2.96 eV, and without phonons nothing is absorbed between the two.", "The transition across r²SCAN+rVV10's least direct gap, at Γ, is weak: its Kane energy 2|p|²/m is 0.20 eV, as a mean over polarisations. The first transition at that point whose mean Kane energy is 1 eV or more lies 1.74 eV higher.", "Some polarisation reaches 1 per μm at 2.99 eV, and at 3.26 eV all of them do, a spread of 0.27 eV. The first polarisation lies at 56° from a and the last at 16° from a, 72° apart.", "Up to 10 eV, the mean ε₂, smoothed by 0.1 eV, has peaks of 1.5 at 3.6 eV, 4.2 at 5.3 eV, 2.4 at 7.4 eV and 1.3 at 9.1 eV.", "Sunlight (AM1.5G) offers 2.1 mA/cm² above the band gap of 2.96 eV, of which a film 500 nm thick on a mirror, with no reflection at its front, absorbs 1.7. With only the radiative loss of a perfect absorber with that gap, a film's efficiency would be 4.2%. That is as uncertain as the absorption near the edge.", "The shift exceeds the gap that it corrects, so the strength of the absorption near the edge is uncertain. Where that absorption is strong, the index is uncertain too, even at long wavelengths. In a magnet one shift for all transitions is crude, and those within an ion's own shell, which colour many such crystals, are missing.", "The remaining notes are on the crystal's structure and ground state.", "The crystal's relaxation moved far from the starting structure.", "Its volume ends 7% smaller and its cell's a ends 16% shorter than in the measured structure from which it began.", "The magnetic order is undecided, since the lowest states are too close to rank with confidence.", "The gap depends on the order: in r²SCAN+rVV10 and on the same k-points, another state, with opposed spins and no net moment, has a gap that is 0.17 eV wider."]}, "run_times": {"this_property": ["HSE06 single point with band energies (70 atoms, 12 k-points, bands at 6 k-points, spin-polarised): 1.8 min on 32 vCPUs (AMD EPYC).", "r²SCAN+rVV10 single point with independent-particle optics (70 atoms, 60 k-points, 314 bands, k·p interpolation between the k-points, spin-polarised): 6.1 min on 16 vCPUs (AMD EPYC).", "r²SCAN+rVV10 single point with independent-particle optics (70 atoms, 60 k-points, 1 k-point for the optics, 94 empty bands, spin-polarised): 5.7 min on 16 vCPUs (Intel Xeon).", "Together these used 4.1 vCPU-hours."]}}